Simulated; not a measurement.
{"material": "P6₄22 TaSi₂(0001) on Pm-3m FeNi₃(111)", "family": "joints between two conductors", "design": {"substrate": "FeNi3", "film": "TaSi2", "fit": 1}, "method": "One abrupt interface between two stoichiometric slabs in vacuum, at 0 K, with the film strained to the substrate. Indices are on the axes of each space group's standard setting. Each crystal was relaxed beforehand in r²SCAN+rVV10 in VASP. The learned potential PET-MAD ranked its faces and endings, and with D3 chose the arrangement, and but for magnetic metals and some other magnets set the film's thinning and inner displacements and each slab's far face, which DFT holds as they are. r²SCAN+rVV10 in our DFT code (PAW, 480 eV, dipole correction) relaxed up to 6 Å on each side of the interface, and the same atoms of each slab alone, for up to three pairs of endings. The values are those of the pair with the highest work of separation less the cost of its two cuts, which is the potential's less what the bare slabs gain in DFT.", "check_against_measurements": {"summary": "The works were compared with published values for 30 pairs. The 6 pairs of solid elements, whose values rest on estimated surface energies, were 0.27 J/m² off (root mean square), but the 24 of a metal on a carbide, nitride or boride, mostly measured as liquid drops and then raised by 28% (the median by which the solid metals' calculated surface energies exceed their liquids' measured surface tensions), were 1.3 J/m² too high on average, and their differences hardly beat predicting none (1.15 against 1.26 J/m²). The work functions of 41 faces, nearly all of elements, were 0.31 eV off, and 0.11 eV too low on average. Works between other compounds, and the distance, are unchecked. About a fifth of the library was added after this comparison: most of its magnets, ordered alloys and semimetals, every crystal of over 24 atoms, and those with Pr, Nd or a noble gas.", "properties": {"work of separation": {"bar": "missed, with an error in a change of 1.18 J/m², against a bar of 0.45 and 1.44 for predicting no change", "least_change_taken_as_resolved": "1.45 J/m²"}, "contact potential": {"bar": "missed, with an error in a change of 0.41 eV, against a bar of 0.30 and 0.82 for predicting no change", "least_change_taken_as_resolved": "0.45 eV"}}}, "warnings": ["Nothing tests how far the two crystals would react in time, or whether this interface could be grown. Other faces, endings or oxygen contents can give very different values."], "substrate": {"formula": "FeNi3", "space_group": "Pm-3m", "lattice_lengths_A": [3.505, 3.505, 3.505], "face": "(111)", "cells_in_the_ending": 1, "outer_planes_before_relaxing": "FeNi₃, FeNi₃ at 2.0 Å", "on_the_relaxed_bare_face": "each element's outermost atom lies at a depth of 0.0 Å for Fe and 0.0 Å for Ni", "bare_work_function_eV": 5.16}, "film": {"formula": "TaSi2", "space_group": "P6_422", "lattice_lengths_A": [4.767, 4.767, 6.553], "face": "(0001)", "cells_in_the_ending": 1, "outer_planes_before_relaxing": "TaSi₂, TaSi₂ at 2.2 Å", "on_the_relaxed_bare_face": "each element's outermost atom lies at a depth of 0.0 Å for Si and 0.2 Å for Ta", "note": "The lattice lengths are the unstrained crystal's, and the bare levels the strained film's.", "bare_work_function_eV": 4.35}, "fit": "1 cell of TaSi₂(0001) on 1 of FeNi₃(111), with [2-1-10] along [10-1], in 21.3 Å² and 42 atoms; the film is strained by +4.0% and +4.0% in the plane and −1.4% along its normal", "values": {"work_of_separation_J_per_m2": 4.74, "shortest_distance_across_A": 2.28, "contact_potential_eV": -0.8}, "standard_errors": {}, "definitions": {"work_of_separation_J_per_m2": "The energy to part the interface into two relaxed slabs, with the film still strained.", "shortest_distance_across_A": "The shortest distance between an atom of the substrate and one of the film.", "contact_potential_eV": "The film's work function less the substrate's, on the bare faces that join."}, "search": ["the learned potential PET-MAD, with D3's dispersion, relaxed 32 placings, and has a work of separation of 5.01 J/m² for this one", "FeNi₃ ends, before relaxing and in one cell of its face, in FeNi₃, FeNi₃ at 2.0 Å", "TaSi₂ ends, before relaxing and in one cell of its face, in TaSi₂, TaSi₂ at 2.2 Å", "TaSi₂ is chiral, and the search may have laid it in either hand", "the potential has no spin, and was given Cr in place of Fe", "in the search, ferromagnetic FeNi₃ kept its bulk's structure throughout"], "other_endings": [], "bonding": "shortest distance across 2.28 Å (Si–Ni, the film's atom first); contacts within 1.17 times their covalent radii and 0.7 Å of both atoms' shortest: Si–Ni 18.8 per nm² at 2.28–2.52 Å, Ta–Ni 4.7 per nm² at 2.38 Å, Si–Fe 9.4 per nm² at 2.46–2.52 Å, Ta–Fe 4.7 per nm² at 3.07 Å", "structure": {"cell_A": [[4.956, 0.0, 0.0], [-2.478, 4.292, 0.0], [0.0, 0.0, 36.0]], "symbols": "Fe Ni Ni Ni Fe Ni Ni Ni Fe Ni Ni Ni Fe Ni Ni Ni Fe Ni Ni Ni Fe Ni Ni Ni Ta Si Si Ta Si Si Ta Si Si Ta Si Si Ta Si Si Ta Si Si", "substrate_atoms": 24, "positions_from_the_learned_potential_A": [[2.48, 1.43, 6.54], [-1.24, 3.58, 6.54], [-0.0, 1.43, 6.54], [1.24, 3.58, 6.54], [0.0, 2.86, 8.57], [3.72, 0.72, 8.57], [2.48, 2.86, 8.57], [1.24, 0.72, 8.57], [0.0, 0.0, 10.59], [1.24, 2.15, 10.59], [2.48, -0.0, 10.59], [-1.24, 2.15, 10.59], [2.48, 1.43, 12.61], [-1.24, 3.58, 12.61], [-0.0, 1.43, 12.61], [1.24, 3.58, 12.61], [-0.0, 2.86, 14.64], [3.72, 0.72, 14.64], [2.48, 2.86, 14.64], [1.24, 0.72, 14.64], [0.0, 0.0, 16.66], [1.24, 2.15, 16.66], [2.48, -0.0, 16.66], [-1.24, 2.15, 16.66], [3.21, 2.06, 29.34], [0.7, 3.58, 29.45], [0.77, 0.55, 29.46], [0.74, 2.06, 27.3], [3.27, 0.6, 27.3], [-1.8, 3.53, 27.3], [-0.51, 4.21, 25.16], [-0.5, 1.29, 25.15], [1.97, 2.84, 25.15], [3.21, 2.07, 23.02], [0.79, 3.53, 23.01], [0.69, 0.62, 23.02], [0.74, 2.07, 20.84], [3.3, 0.62, 20.87], [-1.84, 3.52, 20.91], [-0.58, 4.21, 18.86], [-0.48, 1.34, 18.65], [2.1, 2.79, 18.66]], "relaxed_positions_A": [[2.48, 1.43, 6.54], [-1.24, 3.58, 6.54], [0.0, 1.43, 6.54], [1.24, 3.58, 6.54], [0.0, 2.86, 8.57], [3.72, 0.72, 8.57], [2.48, 2.86, 8.57], [1.24, 0.72, 8.57], [0.0, 0.0, 10.59], [1.24, 2.15, 10.59], [2.48, 0.0, 10.59], [-1.24, 2.15, 10.59], [2.45, 1.44, 12.61], [-1.27, 3.57, 12.61], [-0.03, 1.43, 12.58], [1.21, 3.57, 12.62], [-0.08, 2.81, 14.63], [3.67, 0.73, 14.6], [2.41, 2.85, 14.69], [1.15, 0.73, 14.59], [-0.13, -0.01, 16.69], [1.09, 2.11, 16.76], [2.37, -0.0, 16.42], [-1.39, 2.15, 16.86], [3.33, 2.07, 29.38], [0.82, 3.58, 29.5], [0.89, 0.56, 29.5], [0.86, 2.07, 27.35], [3.39, 0.6, 27.34], [-1.68, 3.54, 27.34], [-0.38, 4.22, 25.21], [-0.38, 1.3, 25.2], [2.1, 2.84, 25.2], [3.34, 2.07, 23.03], [0.92, 3.55, 23.05], [0.79, 0.59, 23.05], [0.89, 2.07, 20.89], [3.43, 0.59, 20.88], [-1.68, 3.55, 20.89], [-0.37, 4.2, 18.78], [-0.32, 1.37, 18.72], [2.21, 2.77, 18.71]], "largest_force_eV_per_A": 0.038}, "run_times": ["structure search with the learned potential PET-MAD and D3 (42 atoms): 102 s on 16 vCPUs (AMD EPYC).", "r²SCAN+rVV10 relaxation of a slab in our DFT code, 3 runs (18 to 42 atoms): 44 to 432 s each on 16 vCPUs (AMD EPYC, Intel Xeon).", "r²SCAN+rVV10 single point of a slab in our DFT code (42 atoms): 1,453 s on 16 vCPUs (AMD EPYC).", "r²SCAN+rVV10 single point of a slab in our DFT code, 2 runs (18 to 24 atoms): 20 to 55 s each on 16 vCPUs (AMD EPYC, Intel Xeon)."]}